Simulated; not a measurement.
{"formula": "K3Mn2GeCl9", "space_group": "P-3m1", "property": "magnetic ground state among collinear orders", "method": {"name": "r²SCAN+U+rVV10 (U = 1.7 eV on Mn)", "program": "dft", "known_error": "On oxides and halides with a U in our tests, it told rightly whether a magnet has a net moment or is an antiferromagnet in 158 of 184, missed measured ordered moments by 0.3 μB on average, and gave an order to 10 of 11 that really have none. Its competing phases and elements may have used any of our builds. Put on one zero, their energies agreed within 0.13 meV per atom in nine of ten, but about one magnetic run in fifty ended in another state."}, "notes": ["The moments are spins alone, and a site's is that within a sphere whose radius is about 0.4 of its atom's shortest bond.", "In our tests on five chlorides and bromides, the gap in r²SCAN with a U was up to 1.5 eV too narrow."], "caution": "Some of these results are doubtful; see the notes after them.", "structure": {"cell": {"a": 7.15, "c": 8.77}, "sites": [["K", "1a", 0, 0, 0], ["K", "2d", "1/3", "2/3", 0.3334], ["Mn", "2d", "1/3", "2/3", 0.8393], ["Ge", "1b", 0, 0, 0.5], ["Cl", "3e", 0.5, 0, 0], ["Cl", "6i", 0.1701, 0.8299, 0.6725]], "relaxed_in": "r²SCAN+U+rVV10 (U = 1.7 eV on Mn)", "starting_structure": "a calculated one from the Alexandria database"}, "values": {"magnetic_order": "antiferromagnetic", "kind_of_order_is_decided_in_this_method": true, "net_moment_μB_per_formula_unit": 0.0, "site_moments_μB": {"Mn": [4.43, -4.43]}, "list_of_orders": [{"order": "the ground state's order (spins opposed in all of the Mn–Mn pairs at 5.01 Å and all at 7.24 Å)", "energy_meV_per_magnetic_atom": -22}, {"order": "spins opposed in all of the Mn–Mn pairs at 5.01 Å and none at 7.24 Å", "energy_meV_per_magnetic_atom": -18.6}, {"order": "spins opposed in 2/3 of the Mn–Mn pairs at 5.01 Å and 1/3 at 7.24 Å", "energy_meV_per_magnetic_atom": -16.4}, {"order": "spins opposed in 2/3 of the Mn–Mn pairs at 5.01 Å and 2/3 at 7.24 Å", "energy_meV_per_magnetic_atom": -12.5}, {"order": "parallel spins", "energy_meV_per_magnetic_atom": 0}]}, "ground_state": {"method": "r²SCAN+U+rVV10", "program": "dft", "energy_above_hull_meV_per_atom": 53}, "notes_on_the_results": {"notes": ["By their coarse meshes of k-points, the list's energies can be several meV off.", "Spins are opposed in all of the Mn–Mn pairs at 5.00 Å and in none at 7.15 Å. The spins form alternating (001) layers, 2.8 to 6.0 Å apart. The pairs that Cl bridges at over 140° are Mn–Cl–Mn at 5.00 Å (180°), all opposed.", "This is the lowest state found from eight collinear starts. The list's distances and energies, per Mn, are from rougher runs with fewer k-points, on the structure relaxed from parallel spins. With the two compared states relaxed and with the full k-points, this state lies 23 meV per Mn below parallel spins. The list leaves out further states, from −10.3 up."]}}